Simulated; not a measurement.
{"formula": "SbF3", "space_group": "Ama2", "property": "relaxed structure and ground state", "method": {"name": "r²SCAN", "program": "ABINIT 10.8.3", "in_general": "The crystal is relaxed with density functional theory in ABINIT, a plane-wave PAW code, using r²SCAN, a meta-GGA functional, with spin. DFT starts from a learned potential's guess (PET-MAD or PET-OMat) where that lies near the starting structure, and from the starting structure too where the guess goes far. A few collinear magnetic orders are tried wherever a moment survives, and the relaxation keeps the starting symmetry unless such an order lowers it. All this is at 0 K, for perfectly ordered crystals, without zero-point energy, spin–orbit coupling, a Hubbard U or long-range dispersion forces. ABINIT's PAW files are the JTH set, which was made with PBE.", "caveats": ["With this program's PAW files, the formation energies of some oxides, nitrides and fluorides lay 0.04 to 0.07 eV per atom from another program's in tests."]}, "values": {"volume_Å3_per_atom": 16.45, "density_g_per_cm3": 4.51, "formation_energy_eV_per_atom": -2.483, "band_gap_eV": 5.02, "least_direct_gap_eV": 5.5, "magnetic_order": "none"}, "structure": {"cell": {"a": 7.207, "b": 7.433, "c": 4.912}, "sites": [["Sb", "4b", 0.25, 0.2076, 0], ["F", "4b", 0.25, 0.4535, 0.14], ["F", "8c", 0.0694, 0.2904, 0.7301]], "relaxed_in": "r²SCAN", "starting_structure": "a measured one from the Crystallography Open Database", "before_relaxation": {"space_group": "Ama2", "cell": {"a": 7.26, "b": 7.46, "c": 4.95}, "sites": [["Sb", "4b", 0.25, 0.2138, 0], ["F", "4b", 0.25, 0.4474, 0.153], ["F", "8c", 0.0685, 0.294, 0.7398]]}}, "measured": ["Measured at an unlisted temperature: a = 7.260 Å, b = 7.460 Å and c = 4.950 Å (Journal of the Chemical Society A: Inorganic, Physical, Theoretical, page 2751, 1970; COD 1527327). The relaxed volume is 1.9% smaller. In the measured cell, the relaxed fractional coordinates put every atom within 0.07 Å of its measured place."], "notes_on_the_results": {"notes": ["Relaxed SbF₃: space group Ama2, 8 atoms in the primitive cell, 16.45 Å³ per atom, 4.51 g/cm³", "Neighbours: Sb has 6 F (3 at 1.95 to 1.96 and 3 at 2.56 to 2.59 Å) [SbF₃ trigonal pyramid]. F1 has 2 Sb at 1.95 and 2.59 Å (157° apart). F2 has 2 Sb at 1.96 and 2.56 Å (154° apart).", "The strongest bonds, judged by their lengths, form separate SbF₃ groups, and the shortest contact between those is Sb–F at 2.56 Å.", "Formation energy: −2.483 eV per atom, from rhombohedral Sb (space group R-3m) and F₂ molecules.", "Magnetism: no moments survive from a start with parallel spins.", "Band gap (r²SCAN): 5.02 eV, indirect, from the zone-boundary point k = (0, 1, 0) to Γ. The least direct gap is 5.50 eV, at Γ. Here k is in the reciprocal axes of the conventional cell."]}, "run_times": {"this_calculation": ["ABINIT, r²SCAN single point (8 atoms, 48 k-points, spin-polarised, light settings): 91 s on 16 vCPUs (Intel Xeon).", "The learned potential PET-OMat, finite-difference Hessian to precondition DFT's relaxation, 2 runs (8 atoms): 10 s each on 4 vCPUs (AMD EPYC).", "ABINIT, r²SCAN relaxation, 2 runs (8 atoms): 2.5 min (144 k-points, 3 steps) and 5.0 min (48 k-points, 8 steps) on 16 vCPUs (Intel Xeon).", "ABINIT, r²SCAN single point with band energies (8 atoms, 96 k-points, bands at 86 k-points): 94 s on 16 vCPUs (Intel Xeon).", "Together these used 2.8 vCPU-hours."]}}